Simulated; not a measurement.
{"formula": "KCu(CO3)F", "space_group": "Pmc2_1", "property": "spontaneous polarisation and its reversal", "method": {"name": "r²SCAN, by the Berry phase along a path from a relaxed non-polar structure, at 0 K", "program": "The DFT code, with our own scripts for that structure, the path, the branch and the barrier", "known_error": "No measurement tests this route's polarisation, but those of 22 ferroelectric phases were typically 28% from the measured ones in our tests."}, "notes": ["The polarisation by this route is the change from the reference, a non-polar structure halfway to the reversed crystal, on the one branch that the Berry phase follows over 11 points of a path from there to the crystal, which are interpolated and not relaxed. It is the charge that this route carries, and one that moves other atoms, or turns whole molecules, can give another size or the opposite sign.", "The reference was relaxed with its symmetry held, and is given with its own axes, origin and order of sites.", "References were sought only in the cell of the crystal's magnetic order. An antipolar order that needs a larger cell wasn't tried, and could lie far lower, even below the crystal.", "The search can miss a real ferroelectric, as in our tests it did NaNO₂, which reverses by turning its groups.", "The remaining notes are on the crystal's structure and ground state.", "r²SCAN can choose the wrong magnetic order, or give one to a crystal that really has none."], "caution": "Some of these results are doubtful; see the notes after them.", "structure": {"cell": {"a": 3.967, "b": 5.055, "c": 8.967}, "sites": [["K", "2a", 0, 0.2074, 0], ["Cu", "2b", 0.5, 0.2924, 0.3453], ["C", "2b", 0.5, 0.2836, 0.6636], ["O", "2b", 0.5, 0.1477, 0.5417], ["O", "2b", 0.5, 0.1679, 0.7884], ["O", "2b", 0.5, 0.4599, 0.1539], ["F", "2a", 0, 0.3115, 0.3503]], "relaxed_in": "r²SCAN", "starting_structure": "a measured one from the Crystallography Open Database"}, "values": {"spontaneous_polarisation_μC_per_cm2": null, "switching_barrier_upper_bound_meV_per_atom": 95.3, "polar_well_depth_upper_bound_meV_per_atom": 76.5, "ideal_switching_field_upper_bound_MV_per_cm": null, "polarisation_by_this_route_μC_per_cm2": 5.0, "its_components_along_the_axes_μC_per_cm2": {"c": 5.0}, "quanta_between_branches_μC_per_cm2": {"c": 79.9}, "shifts_along_the_polarisation_Å": {"K": 1.34, "Cu": -0.05, "C": 0.57, "O1": 0.52, "O2": 0.64, "O3": 0.48, "F": 0.0}, "reference_band_gap_eV": 1.17, "reference_energy_above_the_crystal_meV_per_atom": 76.5, "reference_structure": {"space_group": "Pmma", "cell": {"a": 9.554, "b": 3.986, "c": 5.515}, "sites": [["K", "2a", 0, 0, 0], ["Cu", "2d", 0, 0.5, 0.5], ["C", "2f", 0.25, 0.5, 0.3642], ["O", "2f", 0.25, 0.5, 0.5923], ["O", "4j", 0.1335, 0.5, 0.2419], ["F", "2c", 0, 0, 0.5]]}}, "ground_state": {"method": "r²SCAN", "program": "dft", "energy_above_hull_meV_per_atom": 0, "magnetic_order": "antiferromagnetic"}, "notes_on_the_results": {"notes": ["The polarisation is given as this route's and not as the crystal's, since only long routes were found, and those can differ widely in the charge that they carry.", "The shifts of the crystal's sites run from the reference to the crystal, and are measured from the mean of the F atoms. The largest shift in any direction is 1.70 Å, of K.", "The path has a hump, 66% of the way from the crystal to the reference. It may be far smaller or absent on a better path, and another route could be easier. Without the hump, the barrier would be the reference's own height.", "No switching field is given, since the polarisation, as interpolated over 8 even steps, grows only slowly along part of the path, or falls there.", "The path has a gap at every point that was calculated.", "The search found only far references, which take a large shear, or a shift of over 1.2 Å for some atom or 0.56 Å as a root mean square. A real crystal may well not switch by so long a route.", "The remaining notes are on the crystal's structure and ground state.", "Without a U, the gap in r²SCAN of a compound with moments on an open d shell can be several times too narrow."]}, "run_times": {"this_property": ["r²SCAN relaxation, 2 runs (28 atoms, spin-polarised): 18 s (45 k-points, 8 steps) and 32 s (24 k-points, 2 steps) on 16 vCPUs.", "r²SCAN single point (28 atoms, 90 k-points, spin-polarised): 15 s on 16 vCPUs (AMD EPYC).", "r²SCAN single point with band energies, 2 runs (28 atoms, 90 k-points, spin-polarised): 27 s (bands at 16 k-points) and 33 s (bands at 55 k-points) on 16 vCPUs.", "r²SCAN single point with Berry-phase polarisation, 11 runs (28 atoms, 60 k-points, spin-polarised): 13 to 34 s each on 16 vCPUs, summing to 3.5 min.", "Together these used 89 vCPU-minutes."]}}